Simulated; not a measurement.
{"formula": "Cd2OS", "space_group": "Pnma", "property": "electric field gradients and quadrupole couplings", "method": {"name": "r²SCAN", "program": "dft", "known_error": "In our tests on 74 crystals, 83 quadrupole couplings of various elements lay typically 10% from the measured ones, and within 25% four times in five, though small ones can be far off."}, "notes": ["The gradients are for atoms at rest. Vzz is the tensor's principal value of largest size. A coupling is the size of eQVzz/h, for the isotope's tabulated quadrupole moment Q (Stone, IAEA, INDC(NDS)-0833, 2021). A site's number counts its element's sites in the structure's order.", "The remaining notes are on the crystal's structure and ground state.", "The gap of an oxide of Zn, Cd, In or tetravalent Sn in r²SCAN is often half the real one."], "caution": "Some of these results are doubtful; see the notes after them.", "structure": {"cell": {"a": 5.915, "b": 3.706, "c": 13.819}, "sites": [["Cd", "4c", 0.1517, 0.25, 0.1844], ["Cd", "4c", 0.2916, 0.25, 0.9168], ["O", "4c", 0.2802, 0.25, 0.3292], ["S", "4c", 0.2343, 0.25, 0.5678]], "relaxed_in": "r²SCAN", "starting_structure": "a calculated one from the Open Quantum Materials Database"}, "values": {"sites": {"Cd1": {"Vzz_1e21_V_per_m2": -9.35, "asymmetry": 0.78}, "Cd2": {"Vzz_1e21_V_per_m2": 8.23, "asymmetry": 0.97}, "O": {"Vzz_1e21_V_per_m2": -1.7, "asymmetry": 0.04, "Vzz_axis": "at 86° to its shortest bond (to Cd)", "isotope": "17O", "quadrupole_coupling_size_MHz": 1.05, "highest_NQR_line_MHz": 0.316}, "S": {"Vzz_1e21_V_per_m2": 3.41, "asymmetry": 0.0, "isotope": "33S", "quadrupole_coupling_size_MHz": 5.72, "highest_NQR_line_MHz": 2.86}}}, "ground_state": {"method": "r²SCAN", "program": "dft", "energy_above_hull_meV_per_atom": 101, "magnetic_order": "none"}, "notes_on_the_results": {"notes": ["Among the atoms of O, Vzz lies along 2 different directions.", "By Löwdin's projections, O's p orbital along the axis of Vzz holds 1.80 electrons, and the two across it 1.76 each on average. These counts move charge from anions to cations, so they compare only between sites with like neighbours, and to about 0.03 electron. In our tests an imbalance of under 0.2 electron followed the gradient poorly.", "Where the asymmetry is near 1, Vzz's sign and axis say little.", "The remaining notes are on the crystal's structure and ground state.", "Another structure of this formula, one from Alexandria in space group I-42d, lies 29 meV per atom below the crystal."]}, "run_times": {"this_property": ["r²SCAN single point with electric field gradients (16 atoms, 140 k-points): 32 s on 4 vCPUs (Intel Xeon).", "r²SCAN single point (16 atoms, 140 k-points): 41 s on 4 vCPUs (Intel Xeon).", "Together these used 4.9 vCPU-minutes."]}}